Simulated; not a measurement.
{"formula": "V6Si5", "space_group": "Ibam", "property": "surface energy and work function", "of": {"face": "(0 1 1)", "termination": "V2Si, with V at 0.37 Å beneath it as cut"}, "method": {"name": "r²SCAN on a slab", "program": "dft"}, "notes": ["The slab is bare and stoichiometric. A learned potential (PET-OMat) chose its cut and starting positions, from which r²SCAN relaxed it.", "The remaining notes are on the crystal's structure and ground state.", "r²SCAN can give a metal moments that are too large, or that the real one lacks, and can choose the wrong order."], "caution": "Some of these results are doubtful; see the notes after them.", "values": {"surface_energy_J_per_m2": null, "work_function_eV": null}, "structure": {"cell": {"a": 7.461, "b": 15.864, "c": 4.806}, "sites": [["V", "8g", 0, 0.3107, 0.25], ["V", "8j", 0.1161, 0.1429, 0], ["V", "8j", 0.2466, 0.4349, 0], ["Si", "4a", 0, 0, 0.25], ["Si", "8j", 0.0898, 0.5635, 0], ["Si", "8j", 0.2013, 0.7862, 0]], "relaxed_in": "r²SCAN", "starting_structure": "a measured one from the Crystallography Open Database", "slab": {"atoms": 66, "thickness_A": 13.8, "surface_cell": {"a": 7.46, "b": 9.09, "gamma": 114.2}}}, "ground_state": {"method": "r²SCAN", "program": "dft", "energy_above_hull_meV_per_atom": 6, "magnetic_order": "ferrimagnetic"}, "notes_on_the_results": {"notes": ["The slab, or the cell that it's set against, may not have kept the crystal's state of spins and orbitals. So its figures are unreliable, and none is given as a value.", "The cut breaks 32.3 V–Si (2.35 to 2.73 Å), 25.9 V–V (2.40 to 3.19 Å) and 3.2 Si–Si (2.40 to 2.42 Å) bonds per nm², for the two new faces together."], "on_the_method": {"known_error": "None applies, since it gives no value."}}, "run_times": {"this_property": ["The learned potential PET-OMat, first guess at the structure, which DFT may not use (22 atoms): 8 s on 4 vCPUs (AMD EPYC).", "The learned potential PET-OMat, screening and relaxations of candidate slabs, 4 runs: from 36 s (at most 96 atoms, 1 face) to 3.0 min (at most 96 atoms, 12 faces) on 16 vCPUs (Intel Xeon), summing to 6.6 min.", "r²SCAN relaxation in a fixed cell, 2 runs (spin-polarised, cell with vacuum): 8.2 min (44 atoms, 40 k-points, 4 steps) and 28 min (88 atoms, 24 k-points, 5 steps) on 16 vCPUs (AMD EPYC).", "r²SCAN relaxation in a fixed cell, 2 runs (spin-polarised, cell with vacuum): 50 min (44 atoms, 32 k-points, 5 steps) and 1.9 h (66 atoms, 20 k-points, 7 steps) on 32 vCPUs.", "r²SCAN single point, 6 runs (spin-polarised): from 4.4 min (22 atoms, 720 k-points) to 32 min (66 atoms, 48 k-points, cell with vacuum) on 16 vCPUs, summing to 72 min.", "r²SCAN single point, 2 runs (spin-polarised): 16 min (88 atoms, 48 k-points, cell with vacuum) and 17 min (44 atoms, 432 k-points) on 32 vCPUs.", "r²SCAN relaxation in a fixed cell, with its SCF unconverged, 2 runs (spin-polarised, cell with vacuum): 11 min (44 atoms, 32 k-points) and 14 min (66 atoms, 20 k-points) on 16 vCPUs (AMD EPYC).", "Together these used 141 vCPU-hours.", "These runs were for 4 cuts of its faces together."]}}